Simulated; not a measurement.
{"property": "migration barrier, by several methods", "host": "TiO2", "host_structure": "rutile", "defect": "interstitial Mg", "charge": 2, "unpaired_electrons": 0, "definition": "The highest point of the lowest path that was found on which the guest can travel without end in at least one direction, counted from the defect's lowest form (a form is a relaxed local minimum), at a fixed charge and spin. As for diffusion in equilibrium, the path needn't pass through that form, though a guest that starts there has to get out of it first. The guest may take a host atom's site while that atom stays beside it (within 3.3 Å for the lowest form, unless the path has a lower one, and about 4.5 Å on the way, or 0.3 Å more in the larger cell). It leaves out the energy to form the defect, and any trapping at others. That path is r²SCAN's, for travel along [0 0 1]. Only this charge was tried. It needn't be the stable one at a given Fermi level.", "in_every_method": "The structures are r²SCAN's, in fixed supercells on the host's r²SCAN lattice, and the other methods' values are at those. A method shares the doubts of those that it builds on. There is no zero-point, thermal or spin–orbit term, and the two functionals have no added dispersion term. The values are for supercells with no spin polarisation, and a state with opposite moments on two parts of the defect can be lower. A charged cell has a uniform background, and no correction, which would nearly cancel in a barrier.", "check_against_measurements": "The only measured barriers of interstitials in oxides were of H, Li and He in TiO₂, SnO₂ and In₂O₃. The methods agreed far better with each other than with those. The search can miss a lower form or path, which no later method would mend, and a measured barrier can include trapping or be along a harder direction.", "methods": [{"method": "r²SCAN", "program": "dft", "how": "Plane-wave PAW DFT, on the host's r²SCAN lattice, with the supercell fixed and all atoms free. Forms were relaxed from many starts and joined by climbing-image elastic bands, in r²SCAN at 420 eV, in 72 sites with one mean-value k-point. The search then went on from its low forms and hops in 270 sites with one mean-value k-point. In all it took 68 relaxations and 48 bands in r²SCAN. r²SCAN's barrier is from single points on the deciding structures, at 520 eV with 2×2×2 k-points. Those runs were made earlier, and aren't among the times below.", "known_error": "It missed 5 measured barriers in oxides by 0.42 eV on average (at worst 1.16 too low).", "barrier_eV": 0.38}, {"method": "HSE06", "program": "dft", "how": "r²SCAN's value, plus the change from r²SCAN to HSE06 in self-consistent single points, in 72 sites at 520 eV with one mean-value k-point.", "known_error": "It missed 5 measured barriers in oxides by 0.44 eV on average (at worst 1.17 too low).", "barrier_eV": 0.37}, {"method": "RPA+ on r²SCAN's orbitals", "program": "dft", "how": "r²SCAN's value, plus the change from r²SCAN to exact exchange with random-phase correlation and a local short-range correction, evaluated once on r²SCAN's orbitals. That is for the whole cell of 72 sites at 500 eV, without the cores' correlation, at the one k-point (½, ½, 0).", "known_error": "It missed 5 measured barriers in oxides by 0.47 eV on average (at worst 1.16 too low). Another k-point moved its change by up to 0.24 eV in a test with a small gap, and by 0.03 or less in four others.", "barrier_eV": 0.35, "each_run_with_its_scf": ["11.5 minutes on 32 vCPUs, with 18 GiB", "13.2 minutes on 32 vCPUs, with 18 GiB"]}, {"method": "RPA+ on HSE06's orbitals", "program": "dft", "how": "HSE06's value, plus the change from HSE06 to exact exchange with random-phase correlation and a local short-range correction, evaluated once on HSE06's orbitals. That is for the whole cell of 72 sites at 500 eV, without the cores' correlation, at the one k-point (½, ½, 0).", "known_error": "It missed 5 measured barriers in oxides by 0.47 eV on average (at worst 1.16 too low). Other k-points moved its change by up to 0.05 eV in five hops in Si and Ge.", "barrier_eV": 0.34, "each_run_with_its_scf": ["14.4 minutes on 32 vCPUs, with 23 GiB", "15.4 minutes on 32 vCPUs, with 22 GiB"]}, {"method": "CCSD(T) embedded in RPA+", "program": "dft", "how": "The value in RPA+ on HSE06's orbitals, plus the change when coupled cluster with singles, doubles and perturbative triples replaces it for 56 electrons on and around 1 Mg and 6 O, in the same cell and at the same k-point. It keeps about 8 to 11 virtual natural orbitals for each occupied one, with an MP2 correction for more. The rest of the crystal stays in RPA+.", "known_error": "It missed 5 measured barriers in oxides by 0.46 eV on average (at worst 1.13 too low). A larger region or more virtual orbitals moved it by up to 0.03 eV in five simple closed-shell hops.", "barrier_eV": 0.34, "each_run_with_its_scf_and_rpa": ["33.7 minutes on 32 vCPUs, with 35 GiB", "34.5 minutes on 32 vCPUs, with 34 GiB"]}], "warnings_in_those_runs": {"correlation_precision": "With these settings, the correlated method runs partly below double precision."}, "structures": {"about": "r²SCAN's places in the smaller cell, in Å, of the atoms near the change, at the minimum and then at the saddle, where like atoms are paired by nearness. The saddle needn't lie beside the minimum, so the arrows needn't show a single hop, and an atom's periodic image may be nearer to the guest than the place that is shown. A star marks CCSD(T)'s region.", "unit_cell_ang": [[4.597, 0.0, 0.0], [0.0, 4.597, 0.0], [0.0, 0.0, 2.953]], "supercell_ang": [[9.194, 0.0, 0.0], [0.0, 9.194, 0.0], [4.597, 4.597, 8.86]], "atoms": ["Mg* 0.00 0.00 0.00 → 0.00 0.00 -0.72", "O* -1.58 1.01 0.00 → -1.49 0.94 -0.05", "O* 1.58 -1.01 0.00 → 1.49 -0.94 -0.05", "O* 0.79 1.33 -1.36 → 0.94 1.48 -1.43", "O* -0.79 -1.33 -1.36 → -0.94 -1.49 -1.43", "O* -0.79 -1.33 1.36 → -0.84 -1.38 1.39", "O* 0.79 1.33 1.36 → 0.84 1.37 1.39", "Ti -0.07 2.65 0.00 → -0.04 2.62 0.00", "Ti 0.06 -2.65 0.00 → 0.04 -2.63 0.01", "O 1.42 -0.88 -2.93 → 1.38 -0.85 -2.86", "O -1.43 0.89 -2.94 → -1.38 0.84 -2.86", "Ti -2.48 0.05 -1.48 → -2.62 -0.05 -1.48", "Ti 2.48 -0.05 -1.48 → 2.63 0.04 -1.48", "Ti -2.48 0.05 1.48 → -2.27 0.05 1.46", "Ti 2.48 -0.05 1.48 → 2.27 -0.06 1.46", "Ti 0.01 2.13 -2.89 → 0.04 2.26 -2.94", "Ti -0.01 -2.13 -2.89 → -0.04 -2.27 -2.94"]}, "run_times": ["r²SCAN single point, in the DFT code, 2 runs (73 atoms): 8 to 9 s each on 16 vCPUs (AMD EPYC).", "HSE06 single point, in the DFT code, 2 runs (73 atoms): 34 to 42 s each on 16 vCPUs (AMD EPYC).", "RPA+ single point on r²SCAN's orbitals, in the DFT code, 2 runs (73 atoms): 692 to 797 s each on 32 vCPUs (AMD EPYC).", "RPA+ single point on HSE06's orbitals, in the DFT code, 2 runs (73 atoms): 865 to 923 s each on 32 vCPUs (AMD EPYC).", "CCSD(T) within RPA+ single point on HSE06's orbitals, in the DFT code, 2 runs (73 atoms): 2,022 to 2,069 s each on 32 vCPUs (AMD EPYC)."]}